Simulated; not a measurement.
{"formula": "TiTa3Mn4", "space_group": "P4/mmm", "property": "magnetic ground state among collinear orders", "method": {"name": "r²SCAN", "program": "dft", "known_error": "On metals of V to Ni other than oxides and halides in our tests, it told rightly whether a magnet has a net moment or is an antiferromagnet in 82 of 96, made strong magnets' net moments 14% too large on average, and gave moments to 13 of 22 that have no magnetic order. Its competing phases and elements may have used any of our builds. Put on one zero, their energies agreed within 0.13 meV per atom in nine of ten, but about one magnetic run in fifty ended in another state."}, "notes": ["The moments are spins alone, and a site's is that within a sphere whose radius is about 0.4 of its atom's shortest bond.", "A label such as Ta1 counts that element's sites, in the structure's order.", "The values with spin–orbit coupling rest on a further run, with no atom moved and the spins started along c. All the others leave it out.", "Moments that are too large can reverse the polarisation's sign, as they do in iron.", "In our tests r²SCAN made most magnetic metals' net moments too large, a few by over half. A weak moment can be several times too large, and even a large one may not be real."], "caution": "Some of these results are doubtful; see the notes after them.", "values": {"magnetic_order": "ferrimagnetic", "kind_of_order_is_decided_in_this_method": false, "net_moment_μB_per_formula_unit": 0.46, "magnetisation_T": 0.048, "site_moments_μB": {"Ti": -0.22, "Ta1": -0.05, "Ta2": -0.09, "Mn1": 0.43, "Mn2": 0.12}, "spin_polarisation_at_fermi_level_percent": -55, "with_spin_orbit": {"sizes_of_spin_moments_μB": {"Ti": 0.21, "Mn": {"from": 0.11, "to": 0.4}}, "net_spin_moment_μB_per_formula_unit": 0.43}, "without_it_on_the_same_k_points": {"sizes_of_spin_moments_μB": {"Ti": 0.23, "Mn": {"from": 0.12, "to": 0.44}}, "net_spin_moment_μB_per_formula_unit": 0.47}, "list_of_orders": [{"order": "the ground state's order (spins opposed in all of the Mn1–Ti pairs at 2.61 Å and none of the Mn1–Mn1 pairs at 9.10 Å)", "energy_meV_per_magnetic_atom": 0}, {"order": "spins opposed in all of the Mn1–Ti pairs at 2.61 Å and all of the Mn1–Mn1 pairs at 9.10 Å", "energy_meV_per_magnetic_atom": 2.3}, {"order": "no moments", "energy_meV_per_magnetic_atom": 4.7}]}, "structure": {"cell": {"a": 3.03, "c": 12.092}, "sites": [["Ti", "1a", 0, 0, 0], ["Ta", "1b", 0, 0, 0.5], ["Ta", "2g", 0, 0, 0.2464], ["Mn", "2h", 0.5, 0.5, 0.1241], ["Mn", "2h", 0.5, 0.5, 0.3747]], "relaxed_in": "r²SCAN", "starting_structure": "a calculated one from the Alexandria database"}, "ground_state": {"method": "r²SCAN", "program": "dft", "energy_above_hull_meV_per_atom": 13}, "notes_on_the_results": {"notes": ["By their coarse meshes of k-points, the list's energies can be several meV off.", "The polarisation is averaged over about 0.1 eV, and is negative since it favours the minority spin.", "The magnetic order is undecided, since the lowest states are too close to rank with confidence. One of them has no moments, and the values are for another. Spins are opposed in all of the Mn1–Ti pairs at 2.62 Å and in none of the Mn1–Mn1 pairs at 3.00 Å. DFT often gives a metal weak moments that the real one lacks, so this one's may not be real.", "This is the lowest state found from 20 collinear starts. The list's distances and energies, per magnetic atom, are from rougher runs with fewer k-points, on the structure relaxed from parallel spins. Some spins of a parallel start turned over by themselves, so there is no relaxed parallel state to compare with. The atoms that count as magnetic here are all of the Ti and half of the Mn."]}}